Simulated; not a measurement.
{"formula": "Sc3MgAg", "space_group": "Cmcm", "property": "magnetic moments under pressure", "method": {"name": "r²SCAN, from cells of slightly less and more volume with the shape and atoms relaxed, at 0 K", "program": "dft", "known_error": "In our tests of r²SCAN on three strongly magnetic metals, the net moment's fall with pressure was within 12% of the measured one in two of them, but three times too small in YFe₂, and in 29 crystals whose d ln m/d ln V was 1 or more, another meta-GGA found no magnetic order in half, and typically differed by a factor of two in the rest."}, "notes": ["The remaining notes are on the crystal's structure and ground state.", "r²SCAN can give a metal moments that are too large, or that the real one lacks, and can choose the wrong order."], "caution": "The crystal's structure or ground state is in some doubt; see the notes after the results.", "structure": {"cell": {"a": 4.854, "b": 18.867, "c": 4.829}, "sites": [["Sc", "4c", 0, 0.0553, 0.25], ["Sc", "4c", 0, 0.2499, 0.25], ["Sc", "4c", 0, 0.4415, 0.25], ["Mg", "4c", 0, 0.8478, 0.25], ["Ag", "4c", 0, 0.6575, 0.25]], "relaxed_in": "r²SCAN", "starting_structure": "a calculated one from the Alexandria database"}, "values": {"log_moment_slope_with_log_volume": -0.05, "hydrostatic_bulk_modulus_GPa": 63.1}, "ground_state": {"method": "r²SCAN", "program": "dft", "energy_above_hull_meV_per_atom": 46, "magnetic_order": "ferromagnetic", "kind_of_order_is_decided_in_this_method": false}, "notes_on_the_results": {"notes": ["With 2% less and more volume (steps of 0.02 in ln V), and the shape and atoms relaxed, in the same magnetic order, the pressure changes by +1.31 and −1.21 GPa, which is a bulk modulus of 63.1 GPa. Each 1% of volume changes a by 0.32%, b by 0.36% and c by 0.32%.", "The integral of the spin density's size, which is 0.34 μB per atom, changes by +0.09% when squeezed and by −0.09% when stretched, so d ln m/d ln V is −0.05. The net moment changes by +0.004 and −0.004 μB per formula unit.", "The remaining notes are on the crystal's structure and ground state.", "The magnetic order is undecided, since the lowest states are too close to rank with confidence."]}, "run_times": {"this_property": ["r²SCAN relaxation in a fixed cell, 8 runs (10 atoms, 400 k-points, spin-polarised): from 21 s to 62 s (both of those: 3 steps) on 16 vCPUs, summing to 5.8 min."]}}